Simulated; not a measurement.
{"formula": "KTcCl3", "space_group": "C2/c", "property": "phonon spectrum", "method": {"name": "harmonic phonons by finite displacements in r²SCAN+rVV10", "program": "Our DFT code for the forces and phonopy 4.13 for the interpolation, with our own scripts for the force constants and sums", "known_error": "In our tests of r²SCAN, 11 of 136 crystals with a measured structure had an imaginary mode, and in 7 crystals whose lowest mode was at 20i to 73i cm⁻¹, VASP's lay within 9 cm⁻¹ of it."}, "notes": ["The LO–TO splitting is from Born charges and ε∞ found by perturbation theory in our DFT code with r²SCAN.", "The zone's boundary is listed only where a wave doubles the cell.", "A negative frequency is an imaginary one.", "Wavevectors q are in the reciprocal axes of the conventional cell. After ≡ comes the shortest equivalent one.", "The remaining notes are on the crystal's structure and ground state.", "The gap of a halide in r²SCAN+rVV10 is typically 25 to 35% too narrow, by our tests."], "caution": "Some of these results are doubtful; see the notes after them.", "values": {"has_imaginary_modes": true, "most_imaginary_frequency_cm-1": -16, "most_imaginary_at": "q = (1/3, 1, −1/3)", "highest_frequency_cm-1": 401, "optical_frequencies_at_gamma_cm-1": [34, 43, 46, 54, 65, 67, 71, 75, 82, 89, 91, 96, 104, 106, 111, 112, 113, 115, 118, 122, 125, 131, 133, 135, 137, 137, 142, 142, 151, 154, 154, 155, 167, 171, 177, 177, 186, 189, 206, 249, 254, 266, 268, 277, 279, 287, 288, 304, 306, 310, 312, 316, 317, 328, 332, 400, 401], "frequencies_at_zone_boundary_cm-1": {"q = (1/2, 1/2, 0)": [16, 31, 42, 48, 49, 56, 58, 63, 65, 68, 77, 79, 86, 92, 93, 102, 104, 109, 111, 113, 114, 118, 121, 127, 128, 134, 135, 136, 140, 143, 145, 148, 152, 157, 159, 164, 167, 181, 182, 188, 189, 202, 250, 253, 265, 267, 277, 279, 289, 290, 302, 307, 315, 316, 318, 323, 326, 331, 400, 401], "q = (1, 0, 0) ≡ (0, 1, 0)": [19, 31, 38, 43, 54, 54, 56, 62, 63, 68, 74, 78, 87, 92, 97, 100, 102, 110, 111, 113, 113, 117, 123, 124, 125, 129, 133, 141, 141, 147, 149, 152, 153, 156, 158, 165, 168, 177, 182, 189, 189, 204, 250, 253, 263, 271, 279, 279, 286, 292, 309, 310, 311, 313, 318, 318, 326, 333, 400, 401], "q = (0, 0, 1/2)": [26, 26, 40, 40, 49, 49, 58, 58, 65, 65, 75, 75, 93, 93, 98, 98, 113, 113, 113, 113, 119, 119, 123, 123, 128, 128, 136, 136, 138, 138, 149, 149, 160, 160, 162, 162, 171, 171, 181, 181, 198, 198, 252, 252, 266, 266, 278, 278, 289, 289, 303, 303, 315, 315, 321, 321, 330, 330, 400, 400], "q = (1/2, 1/2, 1/2)": [26, 29, 46, 47, 54, 59, 64, 65, 67, 70, 73, 75, 86, 89, 92, 98, 101, 105, 112, 114, 117, 119, 122, 123, 128, 129, 137, 139, 142, 143, 147, 152, 153, 154, 163, 163, 169, 174, 181, 184, 196, 197, 250, 253, 266, 267, 276, 278, 290, 293, 302, 304, 318, 319, 319, 321, 325, 327, 400, 400], "q = (1, 0, 1/2) ≡ (0, 1, 1/2)": [27, 27, 44, 44, 56, 56, 62, 62, 65, 65, 71, 71, 91, 91, 103, 103, 104, 104, 112, 112, 118, 118, 121, 121, 125, 125, 137, 137, 143, 143, 150, 150, 158, 158, 161, 161, 171, 171, 184, 184, 195, 195, 252, 252, 266, 266, 277, 277, 290, 290, 308, 308, 316, 316, 319, 319, 327, 327, 400, 400]}, "dispersion_cm-1": {"(ζ, 0, 0)": {"ζ = 0": [0, 0, 0, 43, 46, 46, 54, 65, 67, 71, 76, 82, 89, 91, 96, 106, 111, 112, 113, 115, 117, 118, 122, 125, 131, 133, 135, 137, 137, 142, 146, 151, 154, 154, 155, 167, 171, 177, 179, 186, 189, 206, 249, 254, 266, 268, 277, 279, 288, 292, 304, 306, 312, 316, 317, 325, 328, 332, 400, 401], "ζ = 1/2*": [19, 33, 38, 47, 51, 55, 57, 61, 65, 68, 77, 78, 87, 92, 96, 97, 108, 110, 112, 113, 115, 115, 124, 125, 127, 129, 138, 139, 139, 142, 143, 150, 153, 157, 158, 167, 167, 180, 181, 186, 191, 202, 251, 253, 265, 267, 277, 279, 290, 290, 302, 308, 315, 317, 318, 323, 325, 331, 400, 401], "ζ = 1": [19, 31, 38, 43, 54, 54, 56, 62, 63, 68, 74, 78, 87, 92, 97, 100, 102, 110, 111, 113, 113, 117, 123, 124, 125, 129, 133, 141, 141, 147, 149, 152, 153, 156, 158, 165, 168, 177, 182, 189, 189, 204, 250, 253, 263, 271, 279, 279, 286, 292, 309, 310, 311, 313, 318, 318, 326, 333, 400, 401]}, "(0, ζ, 0)": {"ζ = 0": [0, 0, 0, 34, 43, 46, 54, 65, 67, 71, 75, 82, 89, 91, 96, 104, 108, 112, 113, 115, 117, 118, 122, 125, 131, 133, 135, 137, 137, 142, 151, 153, 154, 155, 156, 167, 171, 177, 177, 186, 189, 206, 249, 254, 266, 268, 277, 279, 287, 290, 304, 310, 312, 316, 317, 324, 328, 332, 400, 401], "ζ = 1/2*": [13, 28, 31, 40, 44, 51, 54, 62, 65, 72, 72, 85, 88, 91, 93, 99, 107, 110, 112, 114, 116, 117, 121, 125, 128, 132, 136, 139, 140, 143, 148, 153, 154, 155, 157, 167, 169, 176, 181, 188, 189, 205, 251, 252, 264, 270, 278, 279, 287, 291, 306, 310, 311, 315, 317, 322, 327, 332, 400, 401], "ζ = 1": [19, 31, 38, 43, 54, 54, 56, 62, 63, 68, 74, 78, 87, 92, 97, 100, 102, 110, 111, 113, 113, 117, 123, 124, 125, 129, 133, 141, 141, 147, 149, 152, 153, 156, 158, 165, 168, 177, 182, 189, 189, 204, 250, 253, 263, 271, 279, 279, 286, 292, 309, 310, 311, 313, 318, 318, 326, 333, 400, 401]}, "(0, 0, ζ)": {"ζ = 0": [0, 0, 0, 43, 46, 47, 54, 65, 67, 71, 78, 82, 89, 91, 96, 104, 106, 111, 112, 115, 118, 120, 122, 125, 131, 133, 137, 137, 137, 142, 143, 151, 154, 155, 155, 167, 171, 177, 180, 186, 189, 206, 249, 254, 266, 268, 277, 279, 288, 288, 304, 306, 312, 316, 317, 324, 328, 332, 400, 401], "ζ = 1/4*": [17, 18, 34, 36, 47, 48, 59, 63, 63, 70, 72, 76, 93, 96, 98, 105, 108, 110, 113, 116, 116, 117, 121, 125, 127, 134, 135, 136, 140, 141, 145, 152, 156, 157, 158, 165, 169, 176, 180, 184, 192, 204, 250, 254, 266, 267, 277, 279, 288, 288, 303, 305, 313, 316, 317, 324, 329, 331, 400, 400], "ζ = 1/2": [26, 26, 40, 40, 49, 49, 58, 58, 65, 65, 75, 75, 93, 93, 98, 98, 113, 113, 113, 113, 119, 119, 123, 123, 128, 128, 136, 136, 138, 138, 149, 149, 160, 160, 162, 162, 171, 171, 181, 181, 198, 198, 252, 252, 266, 266, 278, 278, 289, 289, 303, 303, 315, 315, 321, 321, 330, 330, 400, 400]}}, "density_of_states": {"bin_width_cm-1": 25, "percent_of_modes": [2, 5, 12, 7, 14, 13, 10, 7, 1, 0, 6, 7, 10, 3, 0, 0, 3], "percent_imaginary": 0.1}, "mean_frequency_cm-1": null, "zero_point_energy_meV_per_atom": null, "vibrational_entropy_J_per_K_mol_atoms": null, "isochoric_heat_capacity_J_per_K_mol_atoms": null}, "structure": {"cell": {"a": 8.258, "b": 13.81, "c": 8.631, "beta": 93.27}, "sites": [["K", "8f", 0.0433, 0.1658, 0.4901], ["Tc", "8f", 0.0921, 0.4498, 0.1761], ["Cl", "8f", 0.053, 0.3916, 0.5578], ["Cl", "8f", 0.1837, 0.0169, 0.1711], ["Cl", "8f", 0.221, 0.2938, 0.2082]], "relaxed_in": "r²SCAN+rVV10", "starting_structure": "a calculated one from the Materials Project"}, "ground_state": {"method": "r²SCAN+rVV10", "program": "our DFT code", "energy_above_hull_meV_per_atom": 57, "magnetic_order": "none"}, "notes_on_the_results": {"notes": ["The force constants are from frozen waves at 6 distinct wavevectors, on a superlattice that is at least 16 Å across. One more wave was calculated, where the interpolation was imaginary.", "There are imaginary modes at 1 of the 7 wavevectors that were calculated. The lowest calculated mode is 16i cm⁻¹ at q = (1/3, 1, −1/3). It has 77% of its kinetic energy on Cl and 17% on Tc. Cl moves furthest. So the crystal would probably distort at 0 K, unless zero-point motion prevents it. Heat can make such a structure stable, which harmonic phonons can't show.", "The optical frequencies at Γ are without the shift of the longitudinal modes, which takes none above the highest.", "The sums over the modes don't count as values, since they need every mode to be real. With every imaginary mode, which is 0.1% of all, taken as a real one of the same size, the sums over the zone give a mean frequency of 172 cm⁻¹, a zero-point energy of 31.9 meV per atom, and at 298 K an entropy of 35.5 and a heat capacity of 23.2 J/(K·mol of atoms). The lowest gap in the spectrum runs from 206 to 249 cm⁻¹.", "The dispersion's lines are in the reciprocal axes of the conventional cell, and run from Γ up to the wave that doubles the primitive cell. A point with * is interpolated, which is least sure for the lowest branches, and can make a real mode imaginary. At ζ = 0 the longitudinal modes have their shift for that direction. Here the interpolation may well make the lowest modes too soft.", "The remaining notes are on the crystal's structure and ground state.", "The crystal's relaxation began in space group Cc with 20 atoms in the primitive cell, and ended within 0.03 Å of the higher symmetry of space group C2/c."]}, "run_times": {"this_property": ["Our DFT code, r²SCAN+rVV10 single point, 169 runs: from 16 s (20 atoms, 4×4×4 k-mesh) to 92 s (60 atoms, 18 k-points) on 16 vCPUs, summing to 2.4 h.", "Our DFT code, r²SCAN DFPT permittivity and Born charges with their ground state (20 atoms, 32 k-points, further k-points of its own for the field's response): 51 s on 16 vCPUs (Intel Xeon).", "phonopy, phonon spectrum and thermal properties from given force constants (20 atoms): 6 s on 4 vCPUs (AMD EPYC).", "phonopy, phonon density of states from given force constants (20 atoms): 2 s on 4 vCPUs (AMD EPYC).", "phonopy, phonon dispersion from given force constants (20 atoms): 2 s on 4 vCPUs (AMD EPYC).", "Together these used 38 vCPU-hours."]}}